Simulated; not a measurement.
{"formula": "AuZnSb", "space_group": "F-43m", "property": "relaxed structure and formation energy", "method": {"name": "r²SCAN", "program": "our DFT code", "known_error": "On compounds other than oxides and halides in our tests, it missed measured formation enthalpies by 0.06 eV per atom and volumes by 1.6% on average. Its competing phases and elements may have used any of our builds. Put on one zero, their energies agreed within 0.13 meV per atom in nine of ten, but about one magnetic run in fifty ended in another state."}, "notes": ["A learned potential took the relaxation's first steps, and DFT finished it. No distortion of lower symmetry was looked for, except any that an order of spins or orbitals brings, so the crystal may be unstable against one.", "The values with spin–orbit coupling rest on a further run, with no atom moved. All the others leave it out. In our tests on six compounds, our DFT code and VASP differed by 0.01 eV per atom on average in the coupling's effect on the formation energy.", "The hull is built from a list of measured and predicted phases of these elements, in the same method. Most of those were relaxed by a learned potential and then loosely by DFT, which in a few left the potential's cell as it was.", "In our tests the cohesive energies of 22 transition metals missed by 0.4 eV per atom on average, and a compound carries its elements' errors in proportion.", "The states at the Fermi level are averaged over about 0.1 eV.", "The formation energy is relative to fcc Au, hcp Zn and rhombohedral Sb.", "Our list of phases has no other structure of this formula, so none was compared."], "structure": {"cell": {"a": 6.385}, "sites": [["Au", "4a", 0, 0, 0], ["Zn", "4c", 0.25, 0.25, 0.25], ["Sb", "4d", 0.75, 0.75, 0.75]], "relaxed_in": "r²SCAN", "before_relaxation": {"source": "a calculated one from the Alexandria database", "space_group": "F-43m", "cell": {"a": 6.461}, "sites": [["Au", "4a", 0, 0, 0], ["Zn", "4c", 0.25, 0.25, 0.25], ["Sb", "4d", 0.75, 0.75, 0.75]]}}, "values": {"formation_energy_eV_per_atom": -0.076, "energy_above_hull_meV_per_atom": 79, "cohesive_energy_eV_per_atom": 2.56, "band_gap_eV": 0.0, "states_at_fermi_level_per_eV_per_atom": 0.24, "unenhanced_sommerfeld_coefficient_mJ_per_K2_per_mol_of_atoms": 0.57, "density_g_per_cm3": 9.8, "volume_Å3_per_atom": 21.69, "magnetic_order": "none", "formation_energy_with_spin_orbit_eV_per_atom": -0.093, "band_gap_with_spin_orbit_eV": 0.0, "states_at_fermi_level_with_spin_orbit_per_eV_per_atom": 0.25, "dimensions_of_bonding": 3, "is_polar": false, "nearest_neighbours_Å": {"Au–Sb": 2.76, "Au–Zn": 2.76}, "neighbours": {"Au": "4 Zn at 2.76 Å and 4 Sb at 2.76 Å", "Zn": "4 Au at 2.76 Å and 6 Sb at 3.19 Å", "Sb": "4 Au at 2.76 Å and 6 Zn at 3.19 Å"}, "lowest_mixture_of_other_formulas": [{"formula": "AuZn", "space_group": "P2_13", "share_of_atoms": 0.5, "formation_energy_eV_per_atom": -0.232, "structure_is_by_analogy": true}, {"formula": "AuSb2", "space_group": "Pa-3", "share_of_atoms": 0.25, "formation_energy_eV_per_atom": -0.059, "structure_is_from": "the Materials Project"}, {"formula": "ZnSb2", "space_group": "P2_1/c", "share_of_atoms": 0.25, "formation_energy_eV_per_atom": -0.097, "structure_is_by_analogy": true}], "energy_above_that_mixture_meV_per_atom": 79}, "notes_on_the_results": {"notes": ["The AuZn in the mixture lies 10 meV per atom below a measured form, which is in space group Pm-3m (COD 1510322).", "The relaxed crystal is itself among the listed phases, one built by analogy.", "No lower state came from starting with parallel spins."]}, "run_times": {"relaxation_and_ground_state": ["The learned potential PET-MAD, first guess at the structure, which DFT may not use (3 atoms): 14 s on 4 vCPUs (AMD EPYC).", "Our DFT code, r²SCAN single point, 4 runs (3 atoms): from 6 s (5×5×5 k-mesh, spin-polarised) to 9 s (8×8×8 k-mesh, spin-polarised, light settings) on 4 vCPUs (Intel Xeon), summing to 31 s.", "Our DFT code, r²SCAN relaxation, 2 runs (3 atoms): 10 s (8×8×8 k-mesh, 5 steps) and 22 s (15×15×15 k-mesh, 4 steps) on 4 vCPUs (Intel Xeon).", "Our DFT code, r²SCAN single point with band energies (3 atoms, 9×9×9 k-mesh, bands at 132 k-points): 13 s on 4 vCPUs (Intel Xeon).", "Our DFT code, r²SCAN single point with density of states (3 atoms, 13×13×13 k-mesh): 15 s on 4 vCPUs (Intel Xeon).", "Our DFT code, r²SCAN+SOC single point with density of states (3 atoms, 13×13×13 k-mesh): 10 s on 16 vCPUs (AMD EPYC).", "Together these used 9.7 vCPU-minutes."]}}